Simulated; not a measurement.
{"property": "adsorption energy", "adsorbate": "SiH2", "adsorbate_name": "silylene", "adsorbate_formula": "H2Si", "surface": "bare cubic TaN(100), distorted", "series": ["Adsorption of SiHx on bare cubic TaN(100), distorted, changing the number of H"], "definition": "The energy of the slab with one adsorbate, less those of the relaxed clean slab and the free adsorbate, so that a negative one means binding. It has no zero-point, thermal or spin–orbit term.", "method": "Plane-wave PAW DFT, with a dipole correction and Gaussian smearing of 0.2 eV, extrapolated to none. r²SCAN+rVV10 relaxed the slabs at a cutoff of 570 eV with a Γ-centred 3×3 mesh. rev-vdW-DF2, vdW-DF2 and RPBE each relaxed the lowest structure and its references again, with no search of its own (so a looser form may be lower in it) and with the slab scaled to its own lattice, at 510 eV (570 for vdW-DF2). The free adsorbate is in a box, at Γ with 0.01 eV of smearing. The DFT code's cutoffs are the middle of a smooth edge, and its single points have its search for lower electronic states. The slab's runs have no spin.", "slab": "The slab was cut from the bulk crystal, with 3 atomic layers. The lowest is held at the bulk's places. The best arrangements from annealing with the learned potential PET-MAD-S were at most 0.01 eV lower in DFT. Its cell has 48 Ta and 48 N, and one adsorbate on one side, which is 0.65 per nm².", "search": "The learned potential PET-MAD with D3 and another learned potential proposed poses from 208 starts and 24 further moves. DFT took a few steps in 10 trials, and went on to relax 2. The search was for the whole molecule, and didn't look for its reactions, whose products may lie much lower. Starts were put in contact, so a barrier may lie between the gas and a structure here.", "known_errors": "Against 5 measured energies of small molecules on RuO₂, IrO₂ and TiN, r²SCAN+rVV10 failed our check. It missed them by 0.47 eV on average (41% of their mean), mostly binding too strongly. The other methods' errors in the energies were 31% in rev-vdW-DF2, 17% in vdW-DF2 and 36% in RPBE. None of those adsorbates had Si. Against the RPA on its own structures, on Cu, Ru, Mo and TiN, r²SCAN+rVV10 bound molecules more strongly by 0.42 eV on average (44%, in 38 cases), and atoms and radicals by 0.45 eV (12%, in 17). rev-vdW-DF2 did so by 21% and 13%. In 70 random cases, two searches that were at least as thorough as this one differed by over 0.05 eV in five (by up to 1.2 eV, or about 50%), and in a sixth only one of them found a minimum with the molecule whole. So a lower structure is missed in a few per cent or more. In 25 cases, 1.3 to 2 times the area moved the energy by 0.02 eV on average (1%), and 0.19 at most. On ten metallic faces two more held layers moved CO's and O's energies by 0.06 eV on average (2%), and by 0.13 at most. ", "notes": ["Real cubic TaN has vacancies. This perfect, thin slab distorts, which lifts one top N in four and lowers the energy by about 0.17 eV for each top Ta. That pattern is this cell's, not a measured one, and an adsorbate can change it.", "The energies here count from a higher, metastable form."], "adsorption_energy_eV": {"r²SCAN+rVV10": -4.76, "rev-vdW-DF2": -3.76, "vdW-DF2": null, "RPBE": -3.96}, "why_null": {"vdW-DF2": "The slab doesn't keep its form in that functional, where atoms of the clean one moved by up to 3.4 Å."}, "agreement": "The 3 functionals agree on the sign. They span 1.00 eV, or 21% of r²SCAN+rVV10's value.", "in_r²SCAN+rVV10": {"geometry": {"about": "A bond here is a distance within 0.4 Å of the sum of two covalent radii, or 0.3 Å with H.", "binding": "Its Si is bonded to 2 N and 1 Ta of the surface; 1 of its H is bonded to 1 Ta of the surface. Within the slab 9 Ta–N bonds opened and 3 Ta–N bonds formed.", "bonds_to_the_surface": {"adsorbate Si (which had bonds to 2 H) to surface N (which had bonds to 5 Ta)": {"ang": [1.68], "bond_index_ICOBI": [1.0]}, "adsorbate Si (which had bonds to 2 H) to surface N (which had bonds to 6 Ta)": {"ang": [1.74], "bond_index_ICOBI": [0.8]}, "adsorbate Si (which had bonds to 2 H) to surface Ta (which had 5 N among its neighbours)": {"ang": [2.79], "bond_index_ICOBI": [0.16]}, "adsorbate H (which had bonds to 1 Si) to surface Ta (which had 5 N among its neighbours)": {"ang": [2.0], "bond_index_ICOBI": [0.27]}}, "height_of_its_lowest_Si_over_the_outermost_N_ang": 2.11, "its_most_changed_bonds_free_and_adsorbed_ang": {"Si–H": [[1.523, 1.611], [1.523, 1.482]]}, "angles_free_and_adsorbed_deg": {"at its bonded Si": [[90.8], [99.5]]}, "largest_move_in_the_slab_but_for_H_ang": {"N": 3.55}, "shortest_distance_to_its_periodic_images_ang": 11.11}, "parts_of_the_energy_eV": {"straining_the_slab": 2.34, "straining_the_adsorbate": 0.11, "joining_the_two_in_those_shapes": -7.21}, "rVV10's_term_within_the_whole_eV": -0.04, "bader_charges_e": {"net_on_the_adsorbate's_atoms": 1.58, "at_its_closest_bonds_before_and_after": {"surface N (which had bonds to 5 Ta)": [-1.77, -1.79], "surface N (which had bonds to 6 Ta)": [-1.81, -1.94], "adsorbate Si (which had bonds to 2 H)": [1.39, 2.97], "adsorbate H (which had bonds to 1 Si)": [-0.7, -0.7]}}, "dipole_of_the_free_adsorbate_debye": 0.19, "work_function_clean_and_covered_eV": [3.35, 3.62], "d_band_centre_of_the_clean_site_from_the_fermi_level_eV": {"Ta": 0.54}, "vibrations": {"about": "Harmonic and unscaled. The slab is fixed but for atoms bonded to the adsorbate (unless 6.5 or more times as heavy as their partner), so some modes are partly the slab's. The zero-point change is with all of it fixed. The adsorbed list has only modes with over 12% of their kinetic energy on the adsorbate, so it may lack the Si–N stretching against the surface, in which mostly the slab's lighter atom moves. Modes against the surface are rough, and those under 100 cm⁻¹ aren't listed.", "free_per_cm": [2041, 2038, 1010], "adsorbed_per_cm": [2205, 1601, 1318, 930, 882, 875, 741, 689, 628, 428, 322, 275, 258, 214, 195], "change_of_zero_point_energy_on_adsorption_eV": 0.22}, "other_relaxed_structures": [{"binding": "Its Si is bonded to 1 N and 2 Ta of the surface; 1 of its H is bonded to 1 Ta of the surface. Within the slab 8 Ta–N bonds opened and 3 Ta–N bonds formed.", "closest_bonds": ["adsorbate Si (which had bonds to 2 H) to surface N (which had bonds to 5 Ta), 1.76 Å", "adsorbate H (which had bonds to 1 Si) to surface Ta (which had 5 N among its neighbours), 2.01 Å"], "energy_from_the_same_zero_eV": -4.51}], "structure": {"about": "In Å, from the slab's nearest atom, with z along the outward normal.", "cell_ang": [[12.409, 0.0, 0.0], [0.0, 12.409, 0.0], [0.0, 0.0, 22.0]], "adsorbate": ["Si 0.79 -1.47 0.13", "H 1.29 -1.92 1.46", "H -0.17 -2.72 -0.23"], "nearest_atoms_of_the_slab": ["N 0.00 0.00 0.00", "N 1.89 -1.65 -1.19", "Ta 0.03 -2.77 -2.21", "Ta -0.11 0.20 -1.84", "N -1.69 -1.36 -2.20", "N -1.65 -4.41 -2.14", "N 1.44 -4.57 -2.15", "Ta 2.87 -0.03 -2.27", "Ta 3.07 -3.03 -2.20", "Ta -3.32 -2.86 -2.32", "Ta 2.98 -2.92 -6.51", "Ta 1.60 -4.28 -4.32", "Ta 1.42 -1.39 -4.33"]}}, "as_the_other_functionals_relaxed_it": {"rev-vdW-DF2": {"lattice_longer_by_percent": 0.4, "binding": "Its Si is bonded to 2 N of the surface; 1 of its H is bonded to 1 Ta of the surface. Within the slab 9 Ta–N bonds opened and 3 Ta–N bonds formed.", "bond_from_its_Si_to_N_ang": 1.68}, "RPBE": {"lattice_longer_by_percent": 1.2, "binding": "Its Si is bonded to 2 N and 1 Ta of the surface; 1 of its H is bonded to 1 Ta of the surface. Within the slab 9 Ta–N bonds opened and 2 Ta–N bonds formed.", "bond_from_its_Si_to_N_ang": 1.7}}, "orbital_levels_from_the_vacuum_eV": {"about": "An empty level within 1.2 eV of the vacuum is left out.", "r²SCAN+rVV10": {"free_adsorbate": {"highest_filled": -6.02, "lowest_empty": -3.78}}}, "runs_below": "They are those on the slab with its adsorbate, and any that ran out of memory. The references' had like inputs, and are left out with their warnings. The first steps were stopped after six on purpose, which the DFT code can call a failure.", "run_times": ["run in the DFT code that needed more memory, 14 runs: 147 to 699 s each on 8 vCPUs (AMD EPYC, Intel Xeon).", "relaxations with a learned potential, and not DFT (99 atoms): 26 s on one shared H100.", "search for poses with the learned potential PET-MAD-S 1.6.0 and D3 (99 atoms): 408 s on 16 vCPUs (Intel Xeon).", "r²SCAN+rVV10 first steps from several poses in the DFT code, 3 runs (99 atoms): 706 to 1,900 s each on 16 vCPUs (AMD EPYC, Intel Xeon).", "r²SCAN+rVV10 relaxation, 2 runs (99 atoms): 466 to 532 s each on 16 vCPUs (Intel Xeon).", "r²SCAN+rVV10 forces at displaced structures, for vibrations, in the DFT code (99 atoms): 5,098 s on 16 vCPUs (AMD EPYC).", "r²SCAN+rVV10 single point, 2 runs (99 atoms): 379 to 1,339 s each on 16 vCPUs (AMD EPYC, Intel Xeon).", "rev-vdW-DF2 relaxation (99 atoms): 631 s on 16 vCPUs (AMD EPYC).", "rev-vdW-DF2 single point (99 atoms): 85 s on 16 vCPUs (AMD EPYC).", "vdW-DF2 relaxation (99 atoms): 465 s on 16 vCPUs (AMD EPYC).", "vdW-DF2 single point (99 atoms): 357 s on 16 vCPUs (Intel Xeon).", "RPBE relaxation (99 atoms): 592 s on 8 vCPUs (AMD EPYC).", "RPBE single point (99 atoms): 109 s on 16 vCPUs (AMD EPYC)."]}